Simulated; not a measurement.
{"formula": "YSb", "space_group": "Fm-3m", "property": "the elastic constants, and the bulk, shear and Young's moduli", "method": {"name": "small strains, starting from the crystal as relaxed in vdW-DF-cx", "program": "VASP 6.6.1", "run_in": "vdW-DF-cx", "as_run": ["VASP strained the relaxed crystal, in vdW-DF-cx."], "in_general": "The cell is strained slightly along each independent direction, its atoms are relaxed, and the elastic constants are read from the stresses, in the ground state's own method and magnetic order. The moduli are Hill's means for a dense polycrystal at 0 K. They say how a perfect crystal gives at first, and nothing of when it yields or breaks. Our DFT code, VASP or ABINIT gives the forces and stresses, and our own scripts fit the constants to them. Outside our DFT code they also relax the atoms, and they correct VASP's stress for its cutoff."}, "notes": ["VASP strained the relaxed crystal, in vdW-DF-cx."], "caution": "Some of these results are doubtful; see the notes after them.", "structure": {"cell": {"a": 6.134}, "sites": [["Y", "4a", 0, 0, 0], ["Sb", "4b", 0.5, 0.5, 0.5]], "relaxed_in": "vdW-DF-cx", "starting_structure": "a measured one from the Crystallography Open Database"}, "values": {"bulk_modulus_in_GPa": 66, "shear_modulus_in_GPa": 38, "Young's_modulus_in_GPa": 96}, "notes_on_the_results": {"notes": ["Elastic constants in GPa (atoms relaxed under strains of about 2%): C₁₁ = 166, C₁₂ = 15.9, C₄₄ = 23.3.", "A polycrystal, by Hill's mean: bulk modulus 66.0 GPa, shear modulus 38.1 GPa, Young's modulus 95.9 GPa, Poisson's ratio 0.26. The crystal is so anisotropic that the mean is only a rough guide, since Reuss's and Voigt's bounds put the shear modulus between 32.2 and 44.1 GPa."]}, "run_times": {"this_calculation": ["The learned potential PET-OMat, finite-difference Hessian to precondition DFT's relaxation, 2 runs (2 atoms): 1 s each on 4 vCPUs (AMD EPYC).", "VASP, vdW-DF-cx relaxation in a fixed cell for the elastic constants, 2 runs (2 atoms, 19×19×19 k-mesh, 1 step): 3.2 to 5.4 min each on 16 vCPUs (AMD EPYC).", "Together these used 2.3 vCPU-hours."]}}